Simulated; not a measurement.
{"formula": "Tl2ScPuS4", "space_group": "P2/m", "property": "Bader charges", "method": {"name": "r²SCAN+rVV10, with Bader's analysis of the density", "program": "our DFT code", "known_error": "In our tests on over 100 crystals, our DFT code's and VASP's mean charges of an element differed by 0.01 e in the median, and by about 0.3 e at most, in perchlorates, where our DFT code's match a calculation with all the electrons."}, "notes": ["A Bader charge is not an oxidation state: in a salt it's usually smaller, and in an alloy it also counts how the atoms share the space.", "Our own script averages the atoms' charges, and gives any maximum of the density on a bond between two like atoms of a non-metal or metalloid to those atoms.", "The values leave out spin–orbit coupling.", "The remaining notes are on the crystal's structure and ground state.", "A partly filled 5f shell has several states in r²SCAN, and a calculation can end in one that is up to 0.1 eV per atom above the lowest, with another gap and another ranking of the magnetic orders.", "r²SCAN puts the filled 5f levels of plutonium too high and the empty ones too low, so the real gap may be much wider than r²SCAN's.", "With spin–orbit coupling a gap in r²SCAN+rVV10 is usually too narrow, so it needn't be nearer the real one than the gap without.", "r²SCAN+rVV10 can choose the wrong magnetic order, or give one to a crystal that really has none."], "caution": "The crystal's structure or ground state is in some doubt; see the notes after the results.", "values": {"mean_charges_e": {"Tl": 0.6, "Sc": 1.87, "Pu": 1.79, "S": -1.22}, "mean_basin_volumes_Å3": {"Tl": 28.9, "Sc": 10.5, "Pu": 20.0, "S": 27.7}}, "structure": {"cell": {"a": 6.862, "b": 3.922, "c": 7.723, "beta": 106.69}, "sites": [["Tl", "1a", 0, 0, 0], ["Tl", "1e", 0.5, 0.5, 0], ["Sc", "1f", 0, 0.5, 0.5], ["Pu", "1g", 0.5, 0, 0.5], ["S", "2m", 0.2151, 0, 0.6923], ["S", "2n", 0.2493, 0.5, 0.301]], "relaxed_in": "r²SCAN+rVV10", "starting_structure": "a calculated one from the Alexandria database"}, "ground_state": {"method": "r²SCAN+rVV10", "program": "our DFT code", "energy_above_hull_meV_per_atom": 19, "magnetic_order": "antiferromagnetic"}, "notes_on_the_results": {"notes": ["The remaining notes are on the crystal's structure and ground state.", "The ground state's moments on plutonium are the spins alone, without the orbital moments that spin–orbit coupling brings. The real moments on plutonium, and their order, may be quite different, or they may vanish."]}, "run_times": {"this_property": ["Our DFT code, r²SCAN+rVV10 single point with Bader charges (16 atoms, 105 k-points, spin-polarised): 1.8 min on 16 vCPUs (Intel Xeon)."]}}